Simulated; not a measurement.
{"formula": "Li3LaCe2S6", "space_group": "C2/m", "property": "magnetic ordering temperature, exchange couplings and magnons", "method": {"name": "r²SCAN fit to collinear orders' energies, with a classical Monte Carlo", "program": "The DFT code and UppASD 6.0.2", "known_error": "Our tests had too few crystals with such spins to give its error."}, "notes": ["These values belong to the calculated collinear order, which may well not be the real one, and another order would have others.", "The couplings are from the energies of collinear orders, with the relaxed crystal held. 19 runs were made, in cells of up to 24 atoms. The k-meshes have 36 to 80 points.", "The Curie–Weiss temperature is much rougher than an ordering temperature, and can have the wrong sign where couplings compete.", "With the same couplings, quantum spins S would have mean-field and Curie–Weiss temperatures (S + 1)/S times as large as these classical ones.", "The remaining notes are on the crystal's structure and ground state.", "r²SCAN leaves the 4f electron of trivalent Ce at the Fermi level, which can make an insulator a metal. A partly filled 4f shell has several states in r²SCAN, and a calculation can end in one that is up to 0.1 eV per atom above the lowest.", "Beside the open 4f shell of trivalent Ce, Eu or Yb, the gap in r²SCAN usually opens at the 4f levels, and was 4 to 8 times too narrow in our tests on five oxides.", "r²SCAN can choose the wrong magnetic order, or give one to a crystal that really has none."], "caution": "Some of these results are doubtful; see the notes after them.", "structure": {"cell": {"a": 7.139, "b": 12.377, "c": 6.638, "beta": 110.92}, "sites": [["Li", "2a", 0, 0, 0], ["Li", "4g", 0, 0.3281, 0], ["La", "2d", 0, 0.5, 0.5], ["Ce", "4h", 0, 0.1663, 0.5], ["S", "4i", 0.2483, 0, 0.7562], ["S", "8j", 0.2468, 0.1684, 0.2442]], "relaxed_in": "r²SCAN", "starting_structure": "a calculated one from the Alexandria database"}, "values": {"curie_temperature_K": null}, "ground_state": {"method": "r²SCAN", "program": "dft", "energy_above_hull_meV_per_atom": 48, "magnetic_order": "ferromagnetic", "kind_of_order_is_decided_in_this_method": false}, "notes_on_the_results": {"notes": ["Those differ slightly, which adds to the error of any difference between the runs, and can by itself fail a check.", "The fit is too poor for any of the figures below to be given as a value. Such a misfit comes from couplings of more than two spins, from orbitals that are filled differently in different orders, or from longer couplings than could be fitted.", "They are fitted to E = −Σ J e·e over pairs of unit vectors, so a positive J favours parallel spins. There are 7 couplings, out to 7.8 Å, which take in those of longer bonds. Of the couplings, 5 are too small to tell from none, and taken as none. The fit has no separate term for one bond within that reach, at 7.82 Å, so its coupling is either missing or taken in by others. The fit misses the energies by 0.04 meV per spin, where those energies span 0.66 meV per spin. The spins are Ce 1.0 μB, by the orders' net moments. Spin–orbit coupling is left out, and the functional describes the f moments of Ce badly, so what follows may be far from the truth.", "The chief couplings in meV, each with the first atom's number of such neighbours: Ce–Ce +0.14 (2 at 4.13 Å), +0.08 (4 at 7.14 Å).", "All of one atom's couplings add up to: Ce +0.61 meV.", "In the model this order is stable against every small turn, so no spiral, canting or other order lies lower.", "In a classical Monte Carlo (UppASD) it orders at 1.2 K, against 2.3 K in mean field. In one direction its order has next to no stiffness, since its layers or chains are hardly coupled or since couplings cancel, and a lone layer or chain of such spins never quite orders. So the Monte Carlo's figure is only an estimate: the temperature at which the order spreads across the finite sample that was simulated, or across one of its layers. Whether and where the real crystal orders would depend on its anisotropy and on quantum fluctuations, which are left out. The Curie–Weiss temperature is +2.3 K for these classical spins.", "Magnons, by UppASD's linear spin-wave theory without anisotropy: their band is 2.4 meV wide, and some spins twist almost freely, at least in one direction, so no stiffness is given for the long waves.", "The remaining notes are on the crystal's structure and ground state.", "The magnetic order is undecided, since the lowest states are too close to rank with confidence.", "The gap depends on the order: in r²SCAN and on the same k-points, another state, with opposed spins and no net moment, has a gap that is 0.11 eV wider."]}, "run_times": {"this_property": ["r²SCAN single point (12 atoms, 80 k-points, spin-polarised): 34 s on 4 vCPUs (Intel Xeon).", "r²SCAN single point, 11 runs (24 atoms, spin-polarised): from 15 s to 50 s (both of those: 40 k-points) on 16 vCPUs, summing to 5.0 min.", "r²SCAN single point, 6 runs (24 atoms, spin-polarised): from 53 s to 89 s (both of those: 40 k-points) on 16 vCPUs (Intel Xeon), summing to 6.7 min.", "r²SCAN single point (12 atoms, 80 k-points, spin-polarised): 87 s on 4 vCPUs (Intel Xeon).", "UppASD, classical Heisenberg Monte Carlo temperature scan with the model's ground state and spin waves (2 spins and 6 couplings per cell, supercells of some thousands of spins): 21 s on 16 vCPUs (Intel Xeon).", "Together these used 3.4 vCPU-hours."]}}